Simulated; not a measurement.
{"material": "amorphous SiO₂/largely crystalline HfO₂ with an oxide layer of 50% Ac and 50% Hg", "family": "dipole layers between amorphous silica and largely crystalline hafnia", "design": {"dopant": "Hg", "codopant": "Ac", "share": 50}, "added_cations_1e14_per_cm2": {"Ac": 3.63, "Hg": 3.63}, "method": "Learned potentials made this structure. NEP89 quenched the two films, and PET-MAD relaxed them, and then, with every mass set to 25 u, melted the middle of the stack at 5000 K, held it at 3200 K for 4.5 ps, cooled it to 1400 K in 9 ps and then to 100 K, and relaxed it. r²SCAN at 500 eV (PAW, Γ point, dipole correction) then relaxed it for up to 12 steps, towards 0.12 eV/Å. Atoms tagged 0 stayed where the potentials put them, and those tagged 2 moved as one body. The undoped stacks' and crystalline oxides' values were calculated beforehand in the DFT code, with the same PAW files. A threshold shift is the vacuum step of a blank, which is the same stack with a layer of HfO₂, less this stack's.", "check_against_measurements": "This method missed its check: for six elements, differences between mean shifts were 0.32 V off, where 0.25 was allowed and predicting no change gives 0.44. That supports a large change's direction, and not its size. The other quantities are unchecked. No measured shift was compared for Ac. No measured shift was compared for Hg.", "limits": "There is no silicon channel, gate metal or fixed charge, and the layer was put at the interface by hand. The potentials have no explicit long-range electrostatics. PET-MAD's energies favour large dipoles more than r²SCAN's do, so it probably exaggerates differences between layers. The slab's free faces can set its gap. The melt's height is fixed by an assumed volume for each oxide, which the added thickness mostly repeats.", "note": "This is one small glass. Its step scatters from glass to glass by 0.6 to 1.2 V, depending on the layer, so only the mean of many is a prediction. A state's shares are as the DFT code divides it among the atoms, and another division would give other shares.", "zero_of_the_shifts": "The blank only adds HfO₂ to HfO₂, which should shift nothing, yet its vacuum step lies 0.26 ± 0.05 V from that of the stack with no layer, for an unknown cause. So the zero of these shifts is unsure by about that much, and those from the blank were mostly more negative than the measured ones.", "r2SCAN": {"vacuum_step_hafnia_less_silica_eV": -0.51, "slab_gap_eV": 1.547, "highest_filled_state_shares": {"O": 0.93, "Si": 0.0, "Hf": 0.05, "Hg": 0.02, "Ac": 0.0}, "lowest_empty_state_shares": {"O": 0.51, "Si": 0.03, "Hf": 0.01, "Hg": 0.44, "Ac": 0.01}, "threshold_shift_V": -0.592, "largest_force_left_eV_per_angstrom": 0.501, "dopants": {"Ac": {"effective_coordination_number": 5.64, "oxygen_bond_angstrom": 2.52, "share_of_its_oxygens_on_Si": 0.33, "share_of_its_oxygens_on_Hf": 0.71}, "Hg": {"effective_coordination_number": 3.08, "oxygen_bond_angstrom": 2.174, "share_of_its_oxygens_on_Si": 0.44, "share_of_its_oxygens_on_Hf": 0.44}}, "Si_O_Si_bridges": 43, "oxygens_on_one_Si": 10, "O_O_bonds": 0}, "structure_from_the_learned_potentials": {"cell_angstrom": [10.5, 10.5, 29.0], "elements": "O Si O Si O O Si Si O Si O Si O O O O Si O O O O Si Si O O O Si O O O O O Si O O O O Si O O O O Si O O Si Si Si O O O Si O O Si O O O O O O Si Si O O O O O Si Si Si Si O O O O O Hf O Hf O Hf O O O O Hf O O O Hf O O O Hf Hf O O O O O Hf O O O Hf O O O O O Hf Hf Hf Hf Hf Hf O O Hf O O O O Hf Hf O Hf O O Hf O Hf O O O O Hf Hf Hf O O O O O Hg O O Ac Ac Hg O O O Hg O O Hg O Ac O Ac", "tags": "110001111000001110101000011001101010100010010100000011001001111111111100121211121111221212211211111221221222122112122122212212122222111122121211111111111111111111", "positions_angstrom": [[2.24, 6.283, 15.958], [6.941, 2.203, 11.102], [5.775, 4.204, 5.455], [0.482, 7.724, 6.098], [7.397, 4.171, 7.465], [2.866, 3.796, 9.897], [5.385, 10.491, 10.543], [3.694, 6.558, 16.571], [7.988, 1.138, 11.685], [7.151, 4.893, 6.018], [1.87, 5.605, 8.334], [2.647, 4.184, 8.344], [4.549, 8.046, 6.356], [10.038, 4.964, 7.33], [7.108, 2.645, 9.57], [6.946, 5.364, 10.456], [6.253, 6.643, 9.782], [0.224, 9.252, 5.554], [7.478, 7.733, 9.721], [6.677, 8.81, 7.469], [5.488, 1.47, 11.193], [1.114, 0.074, 6.007], [10.056, 5.0, 5.699], [2.691, 8.866, 8.26], [0.391, 0.531, 7.375], [1.128, 4.799, 11.748], [2.164, 3.638, 11.34], [0.072, 7.45, 7.674], [1.223, 1.496, 5.226], [10.227, 5.982, 9.866], [10.38, 0.387, 12.176], [8.544, 4.627, 5.194], [2.749, 9.541, 9.693], [0.797, 4.043, 5.218], [1.395, 2.222, 11.308], [3.434, 2.932, 5.51], [6.711, 10.206, 9.659], [5.918, 7.465, 6.987], [4.088, 4.281, 7.609], [10.306, 6.548, 5.216], [3.7, 7.961, 17.449], [8.363, 1.619, 7.56], [0.286, 5.98, 8.355], [9.051, 4.97, 12.024], [2.669, 10.062, 6.06], [7.421, 4.982, 11.967], [9.507, 0.617, 8.182], [7.537, 9.067, 8.815], [5.611, 6.534, 8.28], [2.092, 7.518, 6.046], [8.942, 9.605, 8.287], [4.738, 3.371, 6.412], [4.904, 6.265, 15.564], [9.894, 1.266, 9.651], [7.131, 2.637, 7.95], [1.788, 3.089, 7.472], [6.777, 5.818, 13.192], [5.706, 2.26, 7.183], [6.842, 6.506, 6.05], [3.334, 3.734, 12.507], [4.057, 10.498, 9.643], [8.98, 0.796, 12.93], [4.235, 8.094, 11.699], [5.057, 6.997, 10.826], [3.837, 7.622, 13.179], [2.899, 8.435, 10.86], [5.183, 9.427, 11.753], [1.455, 10.377, 10.08], [0.511, 0.955, 10.786], [10.368, 5.831, 11.489], [1.808, 2.898, 5.834], [3.081, 8.616, 6.694], [9.01, 10.421, 20.108], [1.996, 8.803, 23.802], [1.459, 0.747, 17.766], [5.496, 8.801, 23.798], [2.24, 7.894, 19.729], [0.356, 6.823, 19.65], [8.975, 7.7, 19.681], [3.747, 2.403, 23.364], [5.713, 2.377, 19.741], [3.911, 1.231, 19.666], [4.021, 10.442, 18.086], [5.406, 7.705, 19.647], [3.749, 3.873, 21.973], [7.248, 3.872, 21.982], [5.452, 3.817, 18.365], [2.005, 6.36, 23.746], [9.118, 8.307, 16.117], [0.246, 3.876, 21.985], [7.246, 2.399, 23.368], [9.481, 0.412, 17.55], [3.565, 2.884, 18.595], [8.996, 6.359, 23.753], [3.726, 6.514, 19.754], [10.491, 1.141, 19.151], [5.474, 10.369, 20.147], [2.015, 9.606, 15.389], [2.01, 5.352, 20.054], [2.0, 3.552, 23.794], [7.25, 1.146, 21.782], [5.545, 9.048, 18.106], [3.754, 6.401, 21.787], [0.239, 1.15, 21.787], [9.6, 5.711, 14.817], [5.499, 4.99, 22.27], [0.244, 9.121, 21.988], [7.249, 6.399, 21.791], [1.186, 3.115, 15.189], [3.745, 9.121, 21.981], [8.994, 3.55, 23.802], [9.856, 3.78, 14.739], [9.082, 4.145, 18.416], [3.748, 7.652, 23.374], [2.189, 9.442, 18.262], [0.246, 7.654, 23.381], [8.996, 4.991, 22.277], [2.053, 0.114, 20.047], [5.498, 1.107, 23.734], [7.246, 7.651, 23.378], [3.745, 1.146, 21.782], [0.334, 3.057, 18.866], [7.248, 9.118, 21.983], [5.498, 6.357, 23.747], [8.935, 9.006, 17.983], [0.245, 2.403, 23.372], [6.077, 2.827, 16.868], [5.497, 10.235, 22.265], [0.248, 6.402, 21.796], [8.994, 8.802, 23.806], [1.995, 10.238, 22.27], [5.494, 3.549, 23.794], [7.234, 6.533, 19.643], [0.403, 8.491, 18.213], [7.201, 7.725, 17.911], [8.922, 5.205, 20.162], [1.994, 1.111, 23.738], [8.995, 10.239, 22.271], [7.244, 1.004, 19.752], [1.999, 4.992, 22.272], [0.016, 5.633, 18.062], [8.992, 1.108, 23.745], [8.534, 10.221, 14.003], [5.454, 5.195, 20.125], [7.084, 10.352, 18.079], [4.342, 2.266, 13.506], [5.968, 9.04, 16.05], [9.074, 2.218, 13.781], [7.388, 1.07, 15.841], [0.491, 7.707, 14.628], [4.469, 5.505, 13.378], [0.083, 7.129, 12.366], [9.021, 3.441, 16.434], [5.352, 0.936, 14.503], [1.503, 1.076, 15.324], [6.881, 3.448, 12.13], [7.216, 5.091, 18.134], [4.176, 9.488, 14.939], [3.983, 5.482, 17.857], [1.858, 4.068, 17.445], [8.482, 2.4, 19.18], [7.31, 6.844, 15.544]]}, "structure_after_r2SCAN": {"cell_angstrom": [10.5, 10.5, 29.0], "elements": "O Si O Si O O Si Si O Si O Si O O O O Si O O O O Si Si O O O Si O O O O O Si O O O O Si O O O O Si O O Si Si Si O O O Si O O Si O O O O O O Si Si O O O O O Si Si Si Si O O O O O Hf O Hf O Hf O O O O Hf O O O Hf O O O Hf Hf O O O O O Hf O O O Hf O O O O O Hf Hf Hf Hf Hf Hf O O Hf O O O O Hf Hf O Hf O O Hf O Hf O O O O Hf Hf Hf O O O O O Hg O O Ac Ac Hg O O O Hg O O Hg O Ac O Ac", "tags": "110001111000001110101000011001101010100010010100000011001001111111111100121211121111221212211211111221221222122112122122212212122222111122121211111111111111111111", "positions_angstrom": [[2.932, 5.476, 15.783], [6.878, 2.138, 11.071], [5.775, 4.204, 5.455], [0.482, 7.724, 6.098], [7.397, 4.171, 7.465], [2.891, 3.719, 9.867], [5.368, 10.361, 10.633], [4.345, 5.886, 16.427], [8.059, 1.163, 11.494], [7.151, 4.893, 6.018], [1.87, 5.605, 8.334], [2.647, 4.184, 8.344], [4.549, 8.046, 6.356], [10.038, 4.964, 7.33], [6.967, 2.589, 9.539], [7.057, 5.265, 10.259], [6.311, 6.579, 9.748], [0.224, 9.252, 5.554], [7.498, 7.711, 9.694], [6.677, 8.81, 7.469], [5.492, 1.32, 11.318], [1.114, 0.074, 6.007], [10.056, 5.0, 5.699], [2.691, 8.866, 8.26], [0.391, 0.531, 7.375], [1.187, 4.606, 11.712], [2.245, 3.467, 11.323], [0.072, 7.45, 7.674], [1.223, 1.496, 5.226], [10.286, 5.949, 9.874], [10.343, 0.246, 12.107], [8.544, 4.627, 5.194], [2.737, 9.422, 9.736], [0.797, 4.043, 5.218], [1.507, 2.03, 11.291], [3.434, 2.932, 5.51], [6.665, 10.138, 9.687], [5.918, 7.465, 6.987], [4.088, 4.281, 7.609], [10.306, 6.548, 5.216], [4.363, 7.311, 17.245], [8.363, 1.619, 7.56], [0.286, 5.98, 8.355], [9.11, 4.755, 11.843], [2.669, 10.062, 6.06], [7.506, 4.886, 11.778], [9.507, 0.617, 8.182], [7.537, 9.067, 8.815], [5.611, 6.534, 8.28], [2.092, 7.518, 6.046], [8.942, 9.605, 8.287], [4.738, 3.371, 6.412], [5.529, 5.78, 15.34], [9.957, 1.256, 9.624], [7.131, 2.637, 7.95], [1.788, 3.089, 7.472], [6.897, 5.841, 12.905], [5.706, 2.26, 7.183], [6.842, 6.506, 6.05], [3.434, 3.519, 12.467], [4.015, 10.414, 9.77], [8.886, 0.586, 12.764], [4.243, 7.875, 11.681], [5.114, 6.824, 10.815], [3.797, 7.328, 13.132], [2.926, 8.238, 10.816], [5.167, 9.231, 11.786], [1.401, 10.185, 10.1], [0.528, 0.839, 10.771], [10.438, 5.66, 11.486], [1.808, 2.898, 5.834], [3.081, 8.616, 6.694], [9.68, 9.709, 19.958], [2.64, 8.145, 23.612], [2.382, 0.423, 17.822], [6.14, 8.143, 23.608], [2.902, 7.261, 19.452], [1.016, 6.135, 19.419], [9.631, 7.049, 19.423], [4.391, 1.746, 23.174], [6.411, 1.611, 19.354], [4.483, 0.569, 19.442], [4.663, 9.772, 17.895], [6.074, 7.03, 19.462], [4.393, 3.215, 21.783], [7.893, 3.214, 21.792], [6.079, 3.242, 18.228], [2.649, 5.702, 23.556], [9.767, 7.956, 15.836], [0.89, 3.218, 21.796], [7.89, 1.741, 23.179], [10.447, -0.252, 17.552], [4.2, 2.375, 18.688], [9.64, 5.701, 23.564], [4.349, 5.875, 19.577], [11.263, 0.532, 19.218], [6.13, 9.67, 19.934], [2.463, 8.884, 15.779], [2.658, 4.724, 19.883], [2.644, 2.894, 23.604], [7.895, 0.489, 21.592], [6.208, 8.428, 18.0], [4.399, 5.743, 21.598], [0.883, 0.492, 21.598], [10.029, 5.052, 14.764], [6.143, 4.332, 22.08], [0.888, 8.464, 21.798], [7.894, 5.742, 21.601], [1.554, 2.331, 14.975], [4.389, 8.463, 21.791], [9.639, 2.892, 23.612], [10.227, 3.119, 14.761], [9.759, 3.45, 18.368], [4.392, 6.994, 23.185], [2.784, 8.819, 17.944], [0.89, 6.997, 23.192], [9.641, 4.333, 22.088], [2.635, -0.59, 19.914], [6.142, 0.449, 23.544], [7.891, 6.994, 23.188], [4.39, 0.488, 21.592], [1.018, 2.459, 18.928], [7.893, 8.461, 21.794], [6.142, 5.699, 23.558], [9.649, 8.423, 17.793], [0.889, 1.745, 23.182], [6.383, 2.475, 16.486], [6.142, 9.577, 22.075], [0.893, 5.744, 21.606], [9.639, 8.145, 23.616], [2.639, 9.581, 22.081], [6.138, 2.891, 23.605], [7.9, 5.904, 19.428], [1.074, 7.692, 17.909], [7.832, 7.1, 17.634], [9.627, 4.621, 20.015], [2.639, 0.453, 23.549], [9.639, 9.581, 22.082], [7.939, 0.302, 19.571], [2.644, 4.334, 22.082], [0.698, 4.896, 17.861], [9.637, 0.45, 23.555], [8.182, 9.939, 13.585], [6.079, 4.545, 19.968], [7.812, 9.726, 17.846], [4.143, 1.939, 13.616], [6.452, 8.659, 15.875], [9.031, 1.872, 13.786], [7.418, 0.556, 15.653], [1.164, 6.932, 14.687], [4.747, 5.134, 13.357], [0.149, 6.894, 12.441], [9.6, 2.654, 16.472], [5.004, 0.544, 14.669], [1.725, 0.304, 15.439], [6.825, 3.42, 12.042], [7.888, 4.368, 18.085], [4.625, 8.836, 14.718], [4.639, 4.828, 17.679], [2.518, 3.244, 17.323], [9.2, 1.724, 19.187], [7.882, 6.696, 15.101]]}, "run_times": ["melt and quench of 2 cells with the learned potential PET-MAD, 64 runs (162 atoms): 2,187 to 12,971 s each on 4 vCPUs (AMD EPYC, Intel Xeon).", "r²SCAN relaxation, 117 runs (162 atoms): 395 to 4,771 s each on 16 vCPUs (AMD EPYC, Intel Xeon).", "HSE06 single point (162 atoms): 1,364 s on 16 vCPUs (AMD EPYC)."]}